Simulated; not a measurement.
{"formula": "Hf2InC", "space_group": "P6_3/mmc", "property": "sound speeds, the Debye temperature, and rough estimates of the thermal conductivity", "method": {"name": "Christoffel's equation for sound, starting from the crystal as relaxed in LAK", "program": "VASP 6.6.1", "run_in": "LAK", "by_quantity": ["Debye temperature, longitudinal speed of sound, transverse speed of sound: LAK, from the elastic constants"], "in_general": "The elastic constants, from strained cells in the ground state's own method, give the speeds and the Debye temperature. Cahill's model gives the conductivity of a glass, and Slack's formula a rough one for the crystal, with no scattering calculated and the anharmonicity guessed from Poisson's ratio. In our test on 51 measured crystals, with r²SCAN's elastic constants, Slack's was typically off by a factor of 2.6, either way. The ground state's own program gives the stresses. Our own scripts fit the elastic constants to them, and apply the published formulas."}, "values": {"longitudinal_sound_speed_of_a_polycrystal_in_km/s": 4.94, "shear_sound_speed_of_a_polycrystal_in_km/s": 3.02, "Debye_mean_of_the_sound_speeds_in_km/s": 3.33, "highest_sound_speed_in_any_direction_in_km/s": 5.16, "lowest_sound_speed_in_any_direction_in_km/s": 2.82, "acoustic_impedance_of_a_polycrystal_in_MRayl": 54.6, "Debye_temperature_from_the_elastic_constants_in_K": 377, "least_lattice_thermal_conductivity_at_300_K_by_Cahill's_model_in_W/(m_K)": 0.81, "lattice_thermal_conductivity_at_300_K_by_Slack's_formula_in_W/(m_K)": null}, "structure": {"cell": {"a": 3.344, "c": 15.018}, "sites": [["Hf", "4f", "1/3", "2/3", 0.5812], ["In", "2c", "1/3", "2/3", 0.25], ["C", "2a", 0, 0, 0]], "relaxed_in": "LAK", "starting_structure": "a calculated one from the Materials Project"}, "notes_on_the_results": {"notes": ["Sound, from the elastic constants by VASP's LAK: in a polycrystal 4.94 km/s lengthwise and 3.02 in shear, from a bulk modulus of 135 GPa, a shear modulus of 101 GPa and a density of 11.05 g/cm³. Its acoustic impedance is 54.6 MRayl.", "The three waves' speeds in km/s are 5.16, 3.23 and 2.82 along a; 4.80, 2.82 and 2.82 along c. Over all directions they range from 2.82 to 5.16.", "Debye temperature: 377 K, from a mean speed of 3.33 km/s, which is over the single crystal's directions and weights the slowest waves most.", "Cahill's model gives 0.81 W/(m K) at 300 K for the conductivity that its lattice would have as a glass, which is roughly the least that it could have.", "In LAK it is a metal, whose electrons carry and scatter heat, so Slack's estimate is left out."]}, "run_times": {"this_calculation": ["The learned potential PET-OMat, finite-difference Hessian to precondition DFT's relaxation, 4 runs (8 atoms): 8 s each on 4 vCPUs (AMD EPYC), summing to 32 s.", "VASP, LAK relaxation in a fixed cell for the elastic constants, 2 runs (8 atoms, 2,000 k-points, 3 steps): 7.8 to 8.2 min each on 16 vCPUs (AMD EPYC).", "VASP, LAK relaxation in a fixed cell for the elastic constants, 2 runs (8 atoms, 2,000 k-points, 5 steps): 42 min each on 32 vCPUs (AMD EPYC).", "Together these used 49 vCPU-hours."]}}